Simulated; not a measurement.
{"formula": "Mg2Zr2Zn", "space_group": "I4/mmm", "property": "Bader charges", "method": {"name": "r²SCAN, with Bader's analysis of the density", "program": "our DFT code", "known_error": "In our tests on over 100 crystals, our DFT code's and VASP's mean charges of an element differed by 0.01 e in the median, and by about 0.3 e at most, in perchlorates, where our DFT code's match a calculation with all the electrons."}, "notes": ["A Bader charge is not an oxidation state: in a salt it's usually smaller, and in an alloy it also counts how the atoms share the space.", "Our own script averages the atoms' charges, and gives any maximum of the density on a bond between two like atoms of a non-metal or metalloid to those atoms.", "Electrons between the atoms, as in an electride, count as an atom's unless the density has a maximum there."], "caution": "The crystal's structure or ground state is in some doubt; see the notes after the results.", "values": {"mean_charges_e": {"Mg": 0.9, "Zr": -0.33, "Zn": -1.15}, "mean_basin_volumes_Å3": {"Mg": 12.3, "Zr": 29.0, "Zn": 20.5}}, "structure": {"cell": {"a": 3.17, "c": 20.535}, "sites": [["Mg", "4e", 0, 0, 0.1976], ["Zr", "4e", 0, 0, 0.4109], ["Zn", "2a", 0, 0, 0]], "relaxed_in": "r²SCAN", "starting_structure": "a calculated one from the Alexandria database"}, "ground_state": {"method": "r²SCAN", "program": "our DFT code", "energy_above_hull_meV_per_atom": 28, "magnetic_order": "antiferromagnetic", "kind_of_order_is_decided_in_this_method": false}, "notes_on_the_results": {"notes": ["The remaining notes are on the crystal's structure and ground state.", "The magnetic order is undecided, since the lowest states are too close to rank with confidence. Only some starts reach its moments, and DFT often gives such a metal moments that the real one lacks, so this one's may not be real."]}, "run_times": {"this_property": ["Our DFT code, r²SCAN single point with Bader charges (10 atoms, 512 k-points, spin-polarised): 30 s on 16 vCPUs (AMD EPYC)."]}}